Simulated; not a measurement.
{"formula": "C11H13N5O4S", "space_group": "P-1", "property": "refractive index and optical absorption", "method": {"name": "r²SCAN+rVV10 by independent particles, moved to HSE06's gap, without excitons, local fields, phonons or spin–orbit coupling", "program": "dft", "known_error": "In our tests on three crystals of molecules or rare-gas atoms the refractive index was 6 to 9% too high, partly because their relaxed cells are denser than the measured ones."}, "notes": ["Local fields, which are strong in a molecule or a molecular ion, would lower the index most along its bonds, and can halve the birefringence, though they hardly changed a carbonate's.", "The onsets rest on HSE06's gap, which is too narrow in such crystals, and leave out excitons, which lower a real edge and so take back much of that error, or reverse it. In our two tests, that gap lay 0.3 and 0.4 eV above the measured edge of absorption.", "The remaining notes are on the crystal's structure and ground state.", "In a crystal of molecules, the gap in r²SCAN+rVV10 was typically 35 to 45% narrower than by G₀W₀ in our tests."], "values": {"refractive_index_at_long_wavelengths": 1.76, "electronic_permittivity": 3.11, "refractive_index_at_589_nm": 1.81, "refractive_index_at_589_nm_by_polarisation": {"at 28° from b": 1.62, "at 23° from c": 1.78, "at 41° from a": 2.01}, "birefringence_at_long_wavelengths": 0.326, "birefringence_at_589_nm": 0.383, "abbe_number": 20, "onset_of_direct_absorption_at_1_per_μm_eV": 4.02, "onset_above_band_gap_eV": 0.06, "onset_of_direct_absorption_at_10_per_μm_eV": 4.29, "direct_absorption_at_589_nm_per_μm": 0, "efficiency_of_an_ideal_solar_cell_0.5_μm_thick_by_direct_absorption_percent": 0.0}, "structure": {"cell": {"a": 8.064, "b": 8.334, "c": 10.539, "alpha": 96.35, "beta": 105.13, "gamma": 108.11}, "sites": [["C", "2i", 0.0154, 0.2741, 0.4879], ["C", "2i", 0.0267, 0.1745, 0.8921], ["C", "2i", 0.0574, 0.9895, 0.1917], ["C", "2i", 0.0715, 0.7543, 0.0416], ["C", "2i", 0.2074, 0.4231, 0.6894], ["C", "2i", 0.2398, 0.08, 0.2121], ["C", "2i", 0.2406, 0.973, 0.5305], ["C", "2i", 0.2546, 0.8444, 0.0628], ["C", "2i", 0.253, 0.5085, 0.5037], ["C", "2i", 0.3023, 0.5967, 0.3071], ["C", "2i", 0.3433, 0.0086, 0.1501], ["H", "2i", 0.0036, 0.6297, 0.973], ["H", "2i", 0.0213, 0.9559, 0.7595], ["H", "2i", 0.1546, 0.0246, 0.4619], ["H", "2i", 0.1712, 0.6147, 0.2708], ["H", "2i", 0.3065, 0.9081, 0.4751], ["H", "2i", 0.3067, 0.2071, 0.2773], ["H", "2i", 0.2927, 0.4694, 0.2615], ["H", "2i", 0.3328, 0.7903, 0.0131], ["H", "2i", 0.3414, 0.0736, 0.6141], ["H", "2i", 0.3849, 0.5477, 0.8725], ["H", "2i", 0.4096, 0.6955, 0.2854], ["H", "2i", 0.3969, 0.9661, 0.8491], ["H", "2i", 0.4154, 0.7924, 0.7553], ["O", "2i", 0.1324, 0.8538, 0.5923], ["O", "2i", 0.3296, 0.1777, 0.8509], ["O", "2i", 0.3481, 0.3838, 0.0483], ["O", "2i", 0.3576, 0.6212, 0.4519], ["N", "2i", 0.0586, 0.2861, 0.6199], ["N", "2i", 0.1067, 0.3793, 0.4224], ["N", "2i", 0.2596, 0.4514, 0.8277], ["N", "2i", 0.3101, 0.5399, 0.6381], ["N", "2i", 0.4769, 0.9012, 0.8285], ["S", "2i", 0.2527, 0.2884, 0.9117]], "relaxed_in": "r²SCAN+rVV10", "starting_structure": "a measured one from the Crystallography Open Database"}, "ground_state": {"method": "r²SCAN+rVV10", "program": "dft", "energy_above_hull_meV_per_atom": 229, "magnetic_order": "none"}, "notes_on_the_results": {"notes": ["Every transition is moved up by 0.74 eV, which makes the least direct gap 4.00 eV, as in HSE06. The band gap in HSE06 is 3.96 eV, and without phonons nothing is absorbed between the two.", "The transition across r²SCAN+rVV10's least direct gap, at Γ, is forbidden or nearly so: its Kane energy 2|p|²/m is under 0.01 eV. The first transition at that point whose mean Kane energy is 1 eV or more lies 0.37 eV higher.", "Some polarisation reaches 1 per μm at 4.00 eV, and each has done so by 5.39 eV. But they don't all reach it at once until 5.76 eV.", "Up to 11 eV, the mean ε₂, smoothed by 0.1 eV, has peaks of 4.9 at 4.5 eV, 4.7 at 6.2 eV and 0.94 at 7.6 eV."]}, "run_times": {"this_property": ["HSE06 single point with band energies (68 atoms, 12 k-points, bands at 6 k-points): 43 s on 32 vCPUs (Intel Xeon).", "r²SCAN+rVV10 single point with independent-particle optics (68 atoms, 36 k-points, 270 bands, k·p interpolation between the k-points): 1.7 min on 16 vCPUs (Intel Xeon).", "r²SCAN+rVV10 single point with independent-particle optics (68 atoms, 36 k-points, 1 k-point for the optics, 94 empty bands): 62 s on 16 vCPUs (Intel Xeon).", "Together these used 67 vCPU-minutes."]}}